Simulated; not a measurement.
{"formula": "CaAgTeF", "space_group": "P4/nmm", "property": "large polarons", "method": {"name": "r²SCAN, by Fröhlich's model and Feynman's solution of it, from the band masses, the Born charges and the vibrations at Γ", "program": "dft", "known_error": "In our tests on six simple semiconductors and halides, the electrons' coupling lay within 20% of the value that follows from measurements in five (listed by Devreese, arXiv:cond-mat/0004497) and was half of it in CuCl (whose measured phonon we took from memory), and holes, edges of d or f bands and compounds of Pb, Bi or Po weren't tested."}, "notes": ["Spin–orbit coupling is left out. Where an edge is made of the levels of Te, other than s levels, it can change that carrier's mass severalfold, and the other values change with the mass.", "Masses are in electron masses, at the polar phonons' energy from each band edge, and α is the Fröhlich coupling. The model leaves out short-range forces, which can trap a carrier whatever its α.", "The remaining notes are on the crystal's structure and ground state.", "r²SCAN puts Cu's and Ag's filled d levels too high, so such a compound's gap is typically 0.6 to 1.1 eV too narrow, and can close.", "With spin–orbit coupling a gap in r²SCAN is usually too narrow, so it needn't be nearer the real one than the gap without."], "values": {"electron_frohlich_coupling": 1.17, "electron_polaron_binding_meV": 35, "electron_polaron_mass_m_e": 0.33, "hole_frohlich_coupling": null, "hole_polaron_binding_meV": null, "hole_polaron_mass_m_e": null, "mean_longitudinal_polar_phonon_meV": 29}, "structure": {"origin_choice": 2, "cell": {"a": 4.147, "c": 9.682}, "sites": [["Ag", "2a", 0.75, 0.25, 0], ["Ca", "2c", 0.25, 0.25, 0.375], ["Te", "2c", 0.25, 0.25, 0.79], ["F", "2b", 0.75, 0.25, 0.5]], "relaxed_in": "r²SCAN", "starting_structure": "a calculated one from the Alexandria database"}, "ground_state": {"method": "r²SCAN", "program": "dft", "energy_above_hull_meV_per_atom": 38, "magnetic_order": "none"}, "notes_on_the_results": {"notes": ["ε∞ is 6.09 and ε₀ is 15.9, and 1/ε∞ − 1/ε₀, as a mean over directions, is 0.102. The longitudinal polar modes that screen most lie between 14 and 45 meV. One mean stands for them only roughly.", "Electrons, at Γ: the conductivity mass is 0.27, and α uses ⟨√m⟩² = 0.27. Summed over the polar modes, α is 1.17, and with a mean phonon of 30 meV the length √(ħ/2mω) is 21.9 Å. The polaron is bound by 35.2 meV, and its mass is 0.33.", "Holes, at Γ: their bands are flat in some direction, so they have no mass, and the model doesn't apply."]}, "run_times": {"this_property": ["r²SCAN DFPT Γ-point phonons, permittivity and Born charges with their ground state (8 atoms, 100 k-points, further k-points of its own for the field's response): 35 s on 16 vCPUs (Intel Xeon).", "r²SCAN single point with band energies (8 atoms, 64 k-points, bands at 49 k-points): 10 s on 4 vCPUs (AMD EPYC).", "Together these used 10 vCPU-minutes."]}}